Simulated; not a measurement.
{"formula": "CaBiO3", "space_group": "R3", "property": "second-order optical susceptibility", "method": {"name": "r²SCAN perturbation theory to third order, for the electrons at low frequency with the ions held", "program": "The DFT code, with our own scripts for the figures over directions", "known_error": "In our tests on CdTe, ZnGeP₂, GaAs and ZnO, whose gaps in r²SCAN are under 1.5 eV, the largest entries were 1.2, 1.2, 1.35 and 3.2 times those measured with infrared light (ZnO's by Zu et al., arXiv:2304.14532), and a smaller entry was far rougher."}, "notes": ["The response has local fields but no excitons, and keeps r²SCAN's own gap, which is about 1.2 eV on its k-mesh, though a mesh can miss the band edges.", "d is half of χ⁽²⁾, in Voigt's notation with x along a and z along c. Symmetry, and Kleinman's at low frequency, gives the entries that aren't listed, and all change sign in the inverted crystal.", "A powder's d is Kurtz and Perry's root mean square over orientations, which ignores phase matching. The largest d is a size, without its sign.", "Where a cation has a lone pair, as Pb, Bi and Sn can, r²SCAN can greatly overstate the polar distortion, as it did in PbTiO₃ and Sn₂P₂S₆.", "The tests that give the known error had no compound of Bi.", "The values leave out spin–orbit coupling.", "The remaining notes are on the crystal's structure and ground state.", "The gap in r²SCAN is typically 20 to 30% too narrow, by our tests."], "values": {"powder_d_pm_per_V": 10.5, "largest_d_with_pump_and_harmonic_polarised_alike_pm_per_V": 21.2, "light_polarised_for_that_d": "along c", "d_pm_per_V": {"d33": 21.2, "d11": -6.98, "d22": -5.18, "d31": -3.03}, "refractive_indices_for_light_polarised": {"across c": 2.449, "along c": 2.469}, "miller_ratio_pm_per_V": 0.082}, "structure": {"cell": {"a": 5.818, "c": 15.287}, "sites": [["Ca", "3a", 0, 0, 0], ["Ca", "3a", 0, 0, 0.494], ["Bi", "3a", 0, 0, 0.2181], ["Bi", "3a", 0, 0, 0.7081], ["O", "9b", 0.0443, 0.7081, 0.7734], ["O", "9b", 0.0612, 0.3761, 0.2813]], "relaxed_in": "r²SCAN", "starting_structure": "a calculated one from the Alexandria database"}, "ground_state": {"method": "r²SCAN", "program": "dft", "energy_above_hull_meV_per_atom": 20, "magnetic_order": "none"}, "notes_on_the_results": {"notes": ["Miller's ratio is the powder's d over the cube of the mean linear susceptibility. The run bounds its own numerical error at 0.01 pm/V in an entry of d.", "The remaining notes are on the crystal's structure and ground state.", "The crystal lies 20 meV per atom above another structure of this formula, one from OQMD in space group R3 too but with its atoms arranged differently."]}, "run_times": {"this_property": ["r²SCAN DFPT Raman tensors and χ⁽²⁾ with their ground state (10 atoms, 4×4×4 k-mesh, 5×5×5 k-mesh for the density and further k-points of its own for the field's response): 58 s on 16 vCPUs (AMD EPYC)."]}}